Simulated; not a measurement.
{"formula": "CaAg2HfF8", "space_group": "Pmmm", "property": "spin–orbit splittings at the band edges", "method": {"name": "r²SCAN with spin–orbit coupling", "program": "our DFT code", "known_error": "In our tests on 11 semiconductors with no atom heavier than tellurium, r²SCAN's split-off energies were typically 5% under the measured ones (in Carrier and Wei, arXiv:cond-mat/0403409), while its gaps are usually too narrow, and its spin splittings have had only one test against measurement (Sakano et al., arXiv:1205.3005)."}, "notes": ["The bands, and so the gap, were made self-consistent with spin–orbit coupling, with no atom moved.", "The crystal has an inversion, which with time reversal keeps every level twofold, so no band's spins are split.", "Coordinates of k are in the reciprocal axes of the conventional cell.", "The remaining notes are on the crystal's structure and ground state.", "r²SCAN puts Cu's and Ag's filled d levels too high, so such a compound's gap is typically 1 to 2 eV too narrow, and can close."], "structure": {"cell": {"a": 3.716, "b": 5.876, "c": 7.596}, "sites": [["Ag", "2q", 0, 0, 0.2355], ["Ca", "1f", 0.5, 0.5, 0], ["Hf", "1h", 0.5, 0.5, 0.5], ["F", "2m", 0, 0.2725, 0], ["F", "2n", 0, 0.3044, 0.5], ["F", "4v", 0.5, 0.2898, 0.2826]], "relaxed_in": "r²SCAN", "starting_structure": "a calculated one from the Alexandria database"}, "values": {"r²SCAN_gap_without_the_coupling_eV": 2.96, "r²SCAN_gap_with_the_coupling_eV": 2.88, "valence_top_at": "zone-boundary point k = (0.5, 0, 0.5)", "conduction_bottom_at": "Γ", "valence_spin_splitting_meV": 0, "valence_spin_splitting_coefficient_α_eV_Å": 0, "conduction_spin_splitting_meV": 0, "conduction_spin_splitting_coefficient_α_eV_Å": 0}, "ground_state": {"method": "r²SCAN", "program": "our DFT code", "energy_above_hull_meV_per_atom": 66, "magnetic_order": "none"}, "repeats": [{"of": "a study of the band edges with spin–orbit coupling", "report": ["VASP calculated the crystal again in r²SCAN with spin–orbit coupling, self-consistently and with no atom moved. VASP's levels were taken at the k-points of our DFT code's edges. The bands without the coupling are our DFT code's.", "Band gap with the coupling: 2.88 eV, indirect, from the zone-boundary point k = (0.5, 0, 0.5) to Γ. At the conduction edge's k-point the direct gap is only 50 meV wider. Here k is in the reciprocal axes of the conventional cell.", "Without the coupling, neither edge is a threefold level that lies clear of the other bands, so no split-off energy is given.", "The crystal has an inversion, which with time reversal keeps every level twofold, so no band's spins are split."]}], "notes_on_the_results": {"notes": ["Without the coupling, neither edge is a threefold level that lies clear of the other bands, so no split-off energy is given."]}, "run_times": {"this_property": ["Our DFT code, r²SCAN+SOC single point with band energies (12 atoms, 48 k-points, with a search for the band edges over many further k-points): 11 s on 16 vCPUs (AMD EPYC)."]}}